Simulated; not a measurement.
{"property": "charge levels of a point defect", "host": "4H-SiC", "formula": "SiC", "space_group": "P6_3mc", "defect": "C on a site of Si", "symbol": "C_Si", "method": "The defects' values and the gaps are calculated by DFT, and not measured. The main ones are the hybrid HSE06's, with r²SCAN's beside them where those were obtained. The program is the DFT code, a plane-wave PAW code, at 420 eV, with one mean-value k-point in each supercell. In every functional the cell is held at r²SCAN's lattice, and the host's sites and the distances between them are r²SCAN's. At each charge r²SCAN relaxed many starts in the small cell (sites, bonds made or broken, spins and random moves), and the best of those in the main cell. HSE06 then relaxed the best few at the charges that might be stable, with further starts where a carrier might settle on one atom. In the main cell the lowest states' energies add r²SCAN's change from that k-point to a 2×2×2 mesh. Charged cells have Kumagai and Oba's correction (Phys. Rev. B 89, 195205), by our own code, with the static permittivity. Band edges are the perfect crystal's in the same functional, a hybrid's from a coarse mesh plus r²SCAN's change to a fine one, and they aren't shifted to the measured gap. As a check of the size, r²SCAN's lowest structures were relaxed again in the large cell. There is no spin–orbit coupling, dispersion term or vibrational energy. Each run's spin is collinear and fixed. Open shells with no net spin were tried only on dangling bonds in a covalent crystal, or where some moments had turned over by themselves. Holes on separate anions were mostly tried only with parallel spins, so their net spin is undecided.", "known_error": "Against 60 measured levels of pairs, most of them in Si and none a deep one in an oxide, this method's HSE06 missed by 0.09 eV on average and by at most 0.42, so close levels or spins may be in the wrong order, and 14 of the 60 came out metastable or at or beyond a band's edge. Against 18 measured binding energies HSE06 missed by 0.21 eV on average and by at most 0.74, nearly always binding too strongly. Other functionals' values weren't checked against measurements. Levels in wide-gap oxides and nitrides are probably less sure, since they move with the share of exact exchange. The large cell moved about 95% of r²SCAN's levels and bindings by 0.09 eV or less, though it tends to move a layered host's further. Searching 61 defects again, with three times the random moves, found a lower state in HSE06 for 5 of them, by 0.2 to 0.5 eV, and at 7 of 183 stable charges.", "definitions": "Each charge has the lowest sites, shape and spin that were found for it, so a level may join states on unlike sites. Levels are thermodynamic. Stable charges, structures and unlabelled values are HSE06's. A level at or just beyond an edge is of a localised state, and may lie inside the real gap, above all where HSE06's is too narrow. Another functional's values are for the same charges, from its own valence band, and may lie outside its own gap. They're left out where no such state was obtained in it, or its lowest isn't counted. A state isn't counted if a carrier has over 30% of its weight spread on the far half of the atoms, so shallow, hydrogen-like levels are missing, and such a donor or acceptor shows as charged across the gap. Nor is one in which the host breaks down at an extreme charge, by joining its anions with more holes than the parts bring or by further atoms leaving their sites, though most that have a milder charge's shape do count, as do most pairs with v_O at +2. Such states weren't searched in full. A state's energy is its cell's less the perfect cell's, with its electrons exchanged at the valence band's top and no reservoir for its atoms. Its nearest atoms are in Å from its middle. An atom's moment is the spin in its share of the cell, which can be a neighbour's dangling bond's. A small v is a vacancy.", "notes_with_values_in_HSE06_unless_they_name_another_method": [], "band_gap_eV": {"HSE06": 3.14, "r2SCAN": 2.6}, "stable_charges_in_HSE06": [0], "charge_transition_levels": [], "states": [{"method": "HSE06, with r²SCAN's change to the finer mesh in its energy", "charge": 2, "stable_for_fermi_levels_eV": null, "net_spin_μB": 0, "structure": "One C lies 0.45 Å from a 4-fold site of Si, with 3 C at 1.52 to 1.54 Å.", "energy_eV": {"HSE06": 390.083}, "of_which_Kumagai_Oba_correction_eV": 0.491}, {"method": "HSE06, with r²SCAN's change to the finer mesh in its energy", "charge": 1, "stable_for_fermi_levels_eV": null, "net_spin_μB": 1, "structure": "One C lies 0.44 Å from a 4-fold site of Si, with 3 C at 1.53 to 1.54 Å. Its largest moments, in μB, are 0.63 on C.", "energy_eV": {"HSE06": 389.705}, "of_which_Kumagai_Oba_correction_eV": 0.106}, {"method": "HSE06, with r²SCAN's change to the finer mesh in its energy", "charge": 0, "stable_for_fermi_levels_eV": [0.0, 3.14], "net_spin_μB": 0, "structure": "One C lies on a 4-fold site of Si, with 4 C at 1.66 to 1.67 Å.", "energy_eV": {"HSE06": 389.217}, "of_which_Kumagai_Oba_correction_eV": 0, "nearest_atoms": ["C 0.00 0.00 0.00", "C 1.36 0.78 -0.56", "C -1.36 0.78 -0.56", "C 0.00 -1.57 -0.56", "C 0.00 0.00 1.67"]}, {"method": "HSE06, with r²SCAN's change to the finer mesh in its energy", "charge": -1, "stable_for_fermi_levels_eV": null, "net_spin_μB": 1, "structure": "One C lies 0.48 Å from a 4-fold site of Si, with 3 C at 1.57 to 1.58 Å. Its largest moments, in μB, are 0.52 on C.", "energy_eV": {"HSE06": 393.178}, "of_which_Kumagai_Oba_correction_eV": 0.224}, {"method": "HSE06, with r²SCAN's change to the finer mesh in its energy", "charge": -2, "stable_for_fermi_levels_eV": null, "net_spin_μB": 0, "structure": "One C lies 0.81 Å from a 4-fold site of Si, with 3 C at 1.60 to 1.61 Å.", "energy_eV": {"HSE06": 396.48}, "of_which_Kumagai_Oba_correction_eV": 0.778}], "search": {"charges_tried": [-2, -1, 0, 1, 2, 3, 4], "r2SCAN_relaxations_in_the_small_cell": 347, "r2SCAN_relaxations_in_the_main_cell": 27, "HSE06_relaxations": 7}, "host_crystal": {"lattice": "relaxed in r²SCAN", "primitive_cell_Å": ["3.0775 0.0000 0.0000", "-1.5388 2.6652 0.0000", "0.0000 0.0000 10.0765"], "atoms_Å": ["Si 0.0000 0.0000 10.0762", "Si 0.0000 0.0000 5.0380", "Si 0.0000 1.7768 2.5194", "Si 1.5388 0.8884 7.5577", "C 0.0000 0.0000 1.8885", "C 0.0000 0.0000 6.9268", "C 0.0000 1.7768 4.4143", "C 1.5388 0.8884 9.4526"], "static_permittivity_in_r2SCAN_xx_yy_zz": [9.7, 9.7, 10.4], "supercells": {"small": {"atoms": 96, "nearest_image_Å": 10.7}, "main": {"atoms": 160, "nearest_image_Å": 12.3, "matrix": [[0, 4, 0], [2, -1, -1], [-5, -2, 0]], "k_point": [0.188, 0.145, 0.25]}, "large": {"atoms": 320, "nearest_image_Å": 15.9}}}, "run_times": ["search of many r²SCAN relaxations, four at a time, in the small cell, 7 runs (96 atoms): 318 to 749 s each on 16 vCPUs (AMD EPYC).", "r²SCAN relaxation, in the main cell, 28 runs: 28 to 90 s each on 8 vCPUs (AMD EPYC).", "HSE06 band edges, in the primitive cell (8 atoms): 8 s on 32 vCPUs (AMD EPYC).", "r²SCAN band edges, in the primitive cell, 2 runs (8 atoms): 6 to 10 s each on 32 vCPUs (AMD EPYC).", "HSE06 relaxation, in the main cell, 8 runs: 5 to 10 s each on one H100.", "r²SCAN single point, in the main cell on 2×2×2 k-points, 17 runs: 32 to 82 s each on 16 vCPUs (AMD EPYC).", "r²SCAN single point, in the main cell, 6 runs: 20 to 51 s each on 8 vCPUs (AMD EPYC).", "r²SCAN relaxation, in the large cell: 31 s on 32 vCPUs (AMD EPYC).", "r²SCAN relaxation, in the large cell, 3 runs: 4 to 6 s each on one H100."]}